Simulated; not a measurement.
{"formula": "NaBH4", "space_group": "P4_2/nmc", "property": "Seebeck coefficient against doping and temperature", "of": {"carriers": "holes"}, "method": {"name": "Boltzmann equation at a constant relaxation time, on HSE06's bands with spin–orbit coupling, as our own script fitted them to its levels and r²SCAN's", "program": "The DFT code and BoltzTraP2 26.3.1", "known_error": "In our only tests with gaps over 1 eV in r²SCAN, on three oxides and TiCoSb, whose gaps reach 2.2 eV, it fell short of all 14 measured coefficients, typically by a third."}, "notes": ["BoltzTraP2 interpolated the bands from 195 k-points that symmetry leaves distinct, and misses further points near the edges by about 1 meV.", "Each mass is that of one parabolic band with as many holes and the same conductivity or Seebeck coefficient.", "The values without an axis are for grains of all orientations side by side.", "While one sign of carrier conducts, the coefficient depends on how the relaxation time changes with energy, and not on its length. The second set of values has scattering in proportion to the density of states, which in doped crystals missed measurements by more, nearly always falling short, and sometimes had the wrong sign.", "Doping only moves the Fermi level in the static crystal's bands, which is crude at 10²¹ per cm³. Phonon drag and polarons are left out, and whether the crystal can be so doped or so heated isn't calculated.", "The remaining notes are on the crystal's structure and ground state.", "The gap in r²SCAN is typically 20 to 30% too narrow, by our tests."], "caution": "Some of these results are doubtful; see the notes after them.", "structure": {"origin_choice": 2, "cell": {"a": 4.294, "c": 5.803}, "sites": [["Na", "2a", 0.75, 0.25, 0.75], ["B", "2b", 0.75, 0.25, 0.25], ["H", "8g", 0.25, 0.5175, 0.6295]], "relaxed_in": "r²SCAN", "starting_structure": "a calculated one from the Materials Project"}, "values": {"net_doping_per_cm3": [1e+18, 1e+19, 1e+20, 1e+21], "seebeck_coefficient_microvolt_per_K": {"300 K": [665, 467, 274, 117], "600 K": [779, 581, 384, 203], "900 K": [839, 640, 443, 251]}, "seebeck_coefficient_with_scattering_by_density_of_states_microvolt_per_K": {"300 K": [596, 398, 206, 47], "600 K": [700, 502, 306, 131], "900 K": [771, 572, 376, 192]}, "seebeck_coefficient_by_axis_microvolt_per_K": {"a": {"300 K": [669, 471, 278, 122], "600 K": [783, 585, 388, 206], "900 K": [839, 641, 444, 251]}, "c": {"300 K": [646, 448, 254, 88], "600 K": [754, 556, 360, 183], "900 K": [834, 636, 438, 253]}}, "conductivity_over_relaxation_time_1e18_per_ohm_m_s": {"300 K": [0.012, 0.12, 1.1, 9.7], "600 K": [0.009, 0.09, 0.89, 8.2], "900 K": [0.0077, 0.077, 0.77, 7.3]}, "conductivity_over_relaxation_time_by_axis_1e18_per_ohm_m_s": {"a": {"300 K": [0.014, 0.14, 1.4, 12], "600 K": [0.012, 0.12, 1.1, 11], "900 K": [0.01, 0.1, 1.0, 9.6]}, "c": {"300 K": [0.0062, 0.062, 0.6, 4.3], "600 K": [0.0039, 0.039, 0.38, 3.2], "900 K": [0.0031, 0.031, 0.31, 2.9]}}, "fermi_level_below_the_valence_band_top_eV": {"300 K": [-0.13, -0.07, -0.01, 0.08], "600 K": [-0.34, -0.22, -0.1, 0.04], "900 K": [-0.56, -0.39, -0.21, -0.02]}, "conductivity_mass_in_electron_masses": {"300 K": [2.4, 2.4, 2.5, 2.9], "600 K": [3.1, 3.1, 3.1, 3.4], "900 K": [3.6, 3.7, 3.7, 3.8]}, "seebeck_mass_in_electron_masses": {"300 K": [3.8, 3.8, 3.8, 4.3], "600 K": [4.6, 4.6, 4.6, 4.9], "900 K": [4.8, 4.8, 4.8, 4.9]}, "highest_power_factor_over_relaxation_time_1e10_W_per_m_K2_s": {"300 K": 13, "600 K": 34, "900 K": 46}, "doping_at_that_power_factor_per_cm3": {"300 K": 1e+21, "600 K": 1e+21, "900 K": 1e+21}, "seebeck_coefficient_at_that_power_factor_microvolt_per_K": {"300 K": 119, "600 K": 203, "900 K": 251}, "gap_of_these_bands_eV": 7.62}, "ground_state": {"method": "r²SCAN", "program": "dft", "energy_above_hull_meV_per_atom": 0, "magnetic_order": "none"}, "notes_on_the_results": {"notes": ["The bands are r²SCAN's, corrected by a fit to HSE06's own levels at 60 k-points. Near the edges the fit misses a point that is left out of it by about 1 meV, on average.", "The bands have a gap of 7.62 eV, against a gap of 6.84 eV in r²SCAN with spin–orbit coupling.", "Within 0.3 eV of their top, the valence bands have maxima at Γ (one valley, shared by 2 bands).", "The highest power factor is sought among the dopings of 10¹⁷ to 10²¹ per cm³ that give the coefficient the carriers' own sign, and leave the Fermi level within 0.5 eV of the gap. At 600 and 900 K it is still rising at one of those limits.", "The remaining notes are on the crystal's structure and ground state.", "The crystal's relaxation began in space group P-42_1c with 12 atoms in the primitive cell, and ended within 0.03 Å of the higher symmetry of space group P4_2/nmc."]}, "run_times": {"this_property": ["r²SCAN+SOC single point with band energies, 3 runs (12 atoms, 96 k-points): from 5 s (bands at 48 k-points) to 8 s (bands at 63 k-points) on 16 vCPUs (AMD EPYC), summing to 21 s.", "r²SCAN+SOC single point with band energies, 3 runs (12 atoms, 96 k-points): from 4 s (bands at 12 k-points) to 8 s (bands at 5 k-points) on 4 vCPUs, summing to 19 s.", "Gaussian-process model of a hybrid's correction to the bands, 3 runs: 1 s each on 4 vCPUs (Intel Xeon), summing to 3 s.", "HSE06+SOC single point with band energies, 2 runs (12 atoms, 54 k-points, light settings): 23 s (bands at 20 k-points) and 30 s (bands at 28 k-points) on 16 vCPUs (AMD EPYC).", "BoltzTraP2, band interpolation and Boltzmann transport (12 atoms, 9 bands, 195 irreducible k-points): 6 s on 4 vCPUs (Intel Xeon).", "BoltzTraP2, band interpolation and search for valleys (12 atoms, 9 bands, 195 irreducible k-points): 2 s on 4 vCPUs (Intel Xeon).", "Together these used 22 vCPU-minutes."]}}